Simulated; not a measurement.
{"formula": "CsAgTcF6", "space_group": "P-31c", "property": "refractive index and optical absorption", "method": {"name": "r²SCAN by independent particles, moved to HSE06's gap, without excitons, local fields, phonons or spin–orbit coupling", "program": "dft", "known_error": "We have no test on magnets, and in our tests on 54 other crystals with direct gaps over 1.2 eV, it missed the refractive index measured below the gap by 3% on average."}, "notes": ["In a magnet one shift for all transitions is crude, and those within an ion's own shell, which colour many such crystals, are missing.", "The onsets share the error of HSE06's gap. In our one test on a magnet of a 4d or 5d metal HSE06's gap was about 2 eV wider than the measured one, and in 44 magnetic insulators of 3d metals it missed by 0.7 eV on average.", "The remaining notes are on the crystal's structure and ground state.", "r²SCAN can choose the wrong magnetic order, or give one to a crystal that really has none."], "caution": "Some of these results are doubtful; see the notes after them.", "values": {"refractive_index_at_long_wavelengths": 1.5, "electronic_permittivity": 2.24, "refractive_index_at_589_nm": 1.51, "refractive_index_at_589_nm_by_polarisation": {"across c": 1.52, "along c": 1.49}, "birefringence_at_long_wavelengths": 0.023, "birefringence_at_589_nm": 0.027, "abbe_number": 50, "onset_of_direct_absorption_at_1_per_μm_eV": 4.41, "onset_above_band_gap_eV": 0.04, "onset_of_direct_absorption_at_10_per_μm_eV": 4.84, "direct_absorption_at_589_nm_per_μm": 0, "efficiency_of_an_ideal_solar_cell_0.5_μm_thick_by_direct_absorption_percent": 0.0}, "structure": {"cell": {"a": 6.049, "c": 12.129}, "sites": [["Cs", "2b", 0, 0, 0], ["Ag", "2c", "1/3", "2/3", 0.25], ["Tc", "2d", "2/3", "1/3", 0.25], ["F", "12i", 0.063, 0.4072, 0.6592]], "relaxed_in": "r²SCAN", "starting_structure": "a calculated one from the Alexandria database"}, "ground_state": {"method": "r²SCAN", "program": "dft", "energy_above_hull_meV_per_atom": 24, "magnetic_order": "antiferromagnetic"}, "notes_on_the_results": {"notes": ["Every transition is moved up by 1.60 eV, which makes the least direct gap 4.40 eV, as in HSE06. The band gap in HSE06 is 4.37 eV, and without phonons nothing is absorbed between the two.", "The transition across r²SCAN's least direct gap is forbidden or nearly so: its Kane energy 2|p|²/m is under 0.01 eV. No transition at that point up to 3.0 eV higher has a mean Kane energy of 1 eV.", "Some polarisation reaches 1 per μm at 4.40 eV, but from 5.04 to 5.37 eV none does, and only at 5.42 eV do they all. By axis, it is first reached at 4.40 eV across c and 4.94 eV along c. In between, the strongest absorption falls back to 0.00 per μm, at 5.20 eV.", "Up to 11 eV, the mean ε₂, smoothed by 0.1 eV, has 5 peaks, of which the lowest in energy and the most prominent are 0.33 at 4.9 eV, 2.8 at 8.0 eV, 3.1 at 9.5 eV and 3.7 at 10.3 eV.", "The mean indices, the absorption, its onsets and the efficiency are from n and k averaged over the three principal polarisations, whose permittivities are the eigenvalues of the complex tensor. The electronic permittivity is the mean of those eigenvalues in the static limit, and so needn't be the mean index squared.", "The order of its spins splits polarisations that the given structure makes alike, so the spread of the onsets is unsure, and the birefringence may owe something to that order.", "The remaining notes are on the crystal's structure and ground state.", "Without a U, the gap in r²SCAN of a compound with moments on an open d shell can be several times too narrow."]}, "run_times": {"this_property": ["HSE06 single point with band energies (36 atoms, 8 k-points, bands at 5 k-points, spin-polarised): 98 s on 32 vCPUs (Intel Xeon).", "r²SCAN single point with independent-particle optics (36 atoms, 54 k-points, 335 bands, k·p interpolation between the k-points, spin-polarised): 5.0 min on 16 vCPUs (Intel Xeon).", "r²SCAN single point with independent-particle optics (36 atoms, 54 k-points, 1 k-point for the optics, 87 empty bands, spin-polarised): 74 s on 16 vCPUs (AMD EPYC).", "Together these used 2.5 vCPU-hours."]}}